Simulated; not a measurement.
{"fragment": "O", "formula": "O", "covered_by": "chd*, 2 in the cell, or 1.2 a nm²", "abbreviations": {"chd": "1,3-cyclohexadiene, C6H8"}, "face": "Ru(10-15)", "about": "Part of a network of reactions for the thermal atomic layer deposition of Ru on itself. The slab was cut from the crystal at rev-vdW-DF2's lattice (a = 2.711, c = 4.276 Å), and is 7.2 Å thick, with its lowest 50% of atoms held. It has narrow (0001) terraces, between steps of both close-packed sorts. In rev-vdW-DF2's tests of this slab with Cl, CO and an adatom, a finer k-mesh than the energies' moved an energy of adsorption by up to 0.01 eV (0.6%), a wider cell (where the site was the same) by 0.01 eV (0.6%), and more held layers by 0.13 eV (7.0%), where the percentages are of those energies' mean size.", "method": "Plane-wave PAW DFT in our DFT code. rev-vdW-DF2 made the structures and vibrations, from starts that learned potentials proposed, and r²SCAN+rVV10, optB88-vdW and RPBE are single points on those structures. optB88-vdW is close kin to rev-vdW-DF2, so their agreement shows little. RPBE has no dispersion, so it binds large fragments too weakly, to the slab and to each other. A star marks what is adsorbed. Energies are electronic, with no zero-point energy unless they say so. PET-MAD ran with D3 dispersion. The slab is Ru100, with its lowest 50 atoms held, in a cell of 1.69 nm² by 25 Å, with a dipole correction. Its k-mesh is 2×2 shifted for structures and 2×2 shifted for energies, which are extrapolated from a Gaussian smearing of 0.2 eV. Each energy had a search for lower electronic states. rev-vdW-DF2's also tested for a magnet, and the other methods have spin only where it found one. In a bond or a structure the slab's atoms are marked (s) and the layer's (l), and z is from the slab's highest atom under the layer alone. Atoms count as bonded within 1.22 times the sum of their covalent radii plus 0.1 Å, and hollows of different stacking aren't told apart. Wavenumbers are with the slab held still, so by the reduced mass the stretch of a bond to one of its atoms is too low, by up to about half where that atom is much the lighter. The layer is held still too, so the stretch of a heavy atom's bond to one of its light atoms can be several times too low. The layer's copies are spectators, and whatever the equation names is added to them. Every structure has that same count, which stay whole on the slab but are arranged anew, and its energy is taken against the layer alone, as its own search arranged it, which needn't be the lowest way. What is added can squeeze the spectators into the rest of a small cell, which can cost more than on a wide face at this coverage. Only a metal atom that is added, bare or in a complex, may bond to spectators, and not if one of its ligands is their like. Any other bond to one counts as another species, and so as another step. Whether such a layer would form, or last at a process's temperature, isn't tested here.", "the_layer_alone_in_rev-vdW-DF2": {"copies_by_their_bonds": {"C to 1 Ru (×4)": 2}}, "known_errors": ["Against 9 binding energies of H, O and small molecules on Ru, Rh and Ir, derived from measurements, the mean absolute error was 0.33 eV (29% of the mean size) in rev-vdW-DF2, 0.49 (43%) in r²SCAN+rVV10, 0.33 (29%) in optB88-vdW and 0.29 (25%) in RPBE. In rev-vdW-DF2, all of them were too strong. RPBE's error is mostly that of NH₃ and two alkanes, which it binds too weakly or not at all. In rev-vdW-DF2, 7 differences between them of over 0.2 eV (0.61 on average) were 25% off, and 100% had the right sign. So rev-vdW-DF2 missed our pass mark (0.2 eV and 25%, with differences under 50% off and 85% right in sign). Trends between faces are barely tested. No measured case had a halogen, a precursor or a large ligand, or was on Mo or a compound.", "That check is of clean faces. Among spectators only two values were checked, water's binding among O on Ru and CO's barrier to burning among O on Rh (with 0.44 of a layer, against the measured 0.5), and the mean absolute error was 0.18 eV (20% of the mean size) in rev-vdW-DF2, 0.33 (37%) in r²SCAN+rVV10, 0.18 (21%) in optB88-vdW and 0.27 (30%) in RPBE. These are too few for a pass.", "A lower arrangement may exist. A fragment that is no step's reactant has seldom had such a start.", "Of 161 random states and tops on covered faces, a search twice as long from another seed found one lower by over 0.1 eV for 29 (18%), by 1.12 eV at most, and only a higher one for 25. It found one for 1 of the 2 that had none.", "In 14 random cases with no spin in the narrower cells, VASP's r²SCAN+rVV10 gave the saddles' heights over their two ends within 0.008 eV of this program's on average (1.0% of their mean size), and 0.04 eV at worst."], "search": "The learned potential PET-MAD relaxed 66 starts, and then 32 changes to the lowest. Some were set aside, as a spectator broke up (3 starts); it bonded to a spectator (1 start). Another learned potential relaxed the lowest again. DFT relaxed 4 of the proposed structures.", "reaction": "H2O(g) → O* + H2(g)", "its_energy_eV": {"covered": {"rev-vdW-DF2": -0.84, "r²SCAN+rVV10": -0.88, "optB88-vdW": -0.9, "RPBE": -0.49, "range": "0.41 eV, 53% of their mean size (0.06 eV without RPBE)", "signs": "agree"}, "clean": {"rev-vdW-DF2": -0.78, "r²SCAN+rVV10": -0.83, "optB88-vdW": -0.83, "RPBE": -0.46}}, "rise_from_the_clean_face_eV": {"rev-vdW-DF2": -0.06, "r²SCAN+rVV10": -0.05, "optB88-vdW": -0.07, "RPBE": -0.03, "range": "0.04 eV, of values near zero (0.02 eV without RPBE)", "signs": "too near zero to tell"}, "in_rev-vdW-DF2": {"bonded": "O to 2 Ru", "bonded_on_the_clean_face": "O to 2 Ru", "bonds_to_the_slab_Å": {"O1–Ru(s)": [1.89, 1.9]}, "bader_charge_e": -0.84, "work_function_eV": {"the_layer_alone": 4.21, "with_it": 4.32}, "wavenumbers_cm-1": "172 411 540", "to_the_nearest_spectators_Å": ["O1–H(l) 3.30", "O1–H(l) 4.20"], "structure_Å": "O1 0.00 0.00 1.29; Ru(s) -0.48 1.37 0.07; Ru(s) 0.88 -1.16 0.07; H(l) -2.47 -1.96 2.27; H(l) 3.85 1.67 1.15"}, "notes": ["Some of the clean face's values are from a cell of another width."], "run_times": ["a search for a fragment's layers with the learned potential PET-MAD (198 atoms): 7,000 s on 16 vCPUs (AMD EPYC).", "anneals by molecular dynamics, and relaxations with a learned potential, and not DFT (128 atoms): 88 s on one shared H100.", "relaxations with a learned potential, and not DFT, 2 runs (128 to 129 atoms): 1 to 2 s each on one shared H100.", "rev-vdW-DF2 relaxation of a slab in our DFT code, 8 runs (128 to 129 atoms): 254 to 3,356 s each on 16 vCPUs (AMD EPYC, Intel Xeon).", "rev-vdW-DF2 single point on a slab in our DFT code, with a search for lower electronic states, 3 runs (128 to 129 atoms): 129 to 772 s each on 16 vCPUs (AMD EPYC, Intel Xeon).", "a search for a fragment's poses with the learned potential PET-MAD (101 atoms): 71 s on 16 vCPUs (AMD EPYC).", "a search for a fragment's poses among spectators with the learned potential PET-MAD (129 atoms): 442 s on 16 vCPUs (Intel Xeon).", "r²SCAN+rVV10 single point on a slab in our DFT code, with a search for lower electronic states, 2 runs (128 to 129 atoms): 284 to 428 s each on 16 vCPUs (AMD EPYC, Intel Xeon).", "optB88-vdW single point on a slab in our DFT code, with a search for lower electronic states, 2 runs (128 to 129 atoms): 82 to 104 s each on 16 vCPUs (AMD EPYC).", "RPBE single point on a slab in our DFT code, with a search for lower electronic states, 2 runs (128 to 129 atoms): 68 to 111 s each on 16 vCPUs (AMD EPYC, Intel Xeon).", "rev-vdW-DF2 force constants of an adsorbate by finite differences in our DFT code (129 atoms): 431 s on 16 vCPUs (Intel Xeon)."]}